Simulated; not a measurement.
{"formula": "Yb4Os6O19", "space_group": "I23", "property": "magnetic ground state among collinear orders", "method": {"name": "r²SCAN", "program": "dft", "known_error": "On compounds of Ce, Yb and the actinides in our tests, it told rightly whether a magnet has a net moment or is an antiferromagnet in 29 of 41, and gave moments to 30 of 43 that have no magnetic order. Its competing phases and elements may have used any of our builds. Put on one zero, their energies agreed within 0.13 meV per atom in nine of ten, but about one magnetic run in fifty ended in another state."}, "notes": ["The moments are spins alone, and a site's is that within a sphere whose radius is about 0.4 of its atom's shortest bond. That holds only a third to three quarters of a 4d or 5d ion's spin.", "The values with spin–orbit coupling rest on a further run, with no atom moved and the spins started along c. All the others leave it out.", "r²SCAN binds trivalent Yb too weakly, by about 0.6 eV for each Yb atom beyond its usual error, and divalent YbCl₂ by 0.4, in our tests against measurement. It also puts Yb's filled 4f levels too high, which narrows the gap of a compound of divalent Yb or closes it.", "The magnetic orders were compared without spin–orbit coupling, which is strong on Os, and can change which is lowest.", "r²SCAN can give a metal moments that are too large, or that the real one lacks, and can choose the wrong order."], "caution": "Some of these results are doubtful; see the notes after them.", "values": {"magnetic_order": "antiferromagnetic", "kind_of_order_is_decided_in_this_method": true, "net_moment_μB_per_formula_unit": 0.0, "site_moments_μB": {"Yb": [0.66, -0.66], "Os": [0.55, -0.55]}, "with_spin_orbit": {"sizes_of_spin_moments_μB": {"Yb": 0.57, "Os": 0.51}}, "without_it_on_the_same_k_points": {"sizes_of_spin_moments_μB": {"Yb": 0.66, "Os": 0.55}}, "list_of_orders": [{"order": "spins opposed in none of the Os–Os pairs at 2.45 Å, all at 3.46 Å, none of the Yb–Yb pairs at 3.68 Å and none of the Os–Yb pairs at 3.42 Å", "energy_meV_per_magnetic_atom": -35}, {"order": "spins opposed in none of the Os–Os pairs at 2.45 Å, all at 3.46 Å, half of the Yb–Yb pairs at 3.68 Å and 1/4 of the Os–Yb pairs at 3.42 Å", "energy_meV_per_magnetic_atom": -34}, {"order": "the ground state's order (spins opposed in none of the Os–Os pairs at 2.45 Å, all at 3.46 Å, none of the Yb–Yb pairs at 3.68 Å and all of the Os–Yb pairs at 3.42 Å)", "energy_meV_per_magnetic_atom": -34}, {"order": "parallel spins (0.2 μB on Os)", "energy_meV_per_magnetic_atom": 0}, {"order": "Os opposed to Yb (spins opposed in none of the Os–Os pairs at 2.45 Å, none at 3.46 Å, none of the Yb–Yb pairs at 3.68 Å and all of the Os–Yb pairs at 3.42 Å) (0.2 μB on Os)", "energy_meV_per_magnetic_atom": 4.8}]}, "structure": {"cell": {"a": 8.915}, "sites": [["Yb", "8c", 0.1458, 0.1458, 0.1458], ["Os", "12e", 0.3633, 0.5, 0], ["O", "2a", 0, 0, 0], ["O", "12d", 0.3189, 0, 0], ["O", "24f", 0.0154, 0.3404, 0.2823]], "relaxed_in": "r²SCAN", "starting_structure": "a guess, made by putting other elements into another crystal's structure, and relaxing or resizing it with learned potentials"}, "ground_state": {"method": "r²SCAN", "program": "dft", "energy_above_hull_meV_per_atom": 27}, "notes_on_the_results": {"notes": ["By their coarse meshes of k-points, the list's energies can be several meV off.", "Os spins are parallel out to 2.44 Å, and opposed in all of the Os–Os pairs at 3.46 Å. Yb spins are parallel out to 3.68 Å, and opposed in all of the Yb–Yb pairs at 5.17 Å and in none at 6.83 Å.", "This is the lowest state found from 57 collinear starts. The list's distances and energies, per Yb or Os atom, are from rougher runs with fewer k-points, on the structure relaxed from parallel spins. With the two compared states relaxed and with the full k-points, this state lies 39 meV per Yb or Os atom below parallel spins. The order that is lowest in the list ends 0.5 meV per Yb or Os atom above this one. The list leaves out further states, from −14.8 up.", "The ground state's Fermi level lies less than 0.1 eV below a gap of about 0.5 eV, with 6 holes between them for every 58 atoms.", "With an open 4f shell on Yb, the crystal may really have a gap: in our tests r²SCAN left none in NaYbS₂, to which HSE06 gave 2.2 eV."]}}